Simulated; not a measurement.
{"formula": "AgOF2", "space_group": "C2", "property": "spontaneous polarisation and its reversal", "method": {"name": "r²SCAN+rVV10, by the Berry phase along a path from a relaxed non-polar structure, at 0 K", "program": "The DFT code, with our own scripts for that structure, the path, the branch and the barrier", "known_error": "In our tests on 22 ferroelectric phases, the polarisation at 0 K was typically 28% from the one measured at finite temperature and usually too high, by half or more in all five with barriers under 5 meV per atom. At worst it was 6.6 times the measured one in SrBi₂Ta₂O₉ and 3.5 times in Sn₂P₂S₆, or 1.9 and 2.3 times other published values, which we took up only after seeing those misses. No measurement tests the barrier or the field."}, "notes": ["The polarisation is the change from the reference, a non-polar structure halfway to the reversed crystal, on the one branch that the Berry phase follows over 7 points of a path from there to the crystal, which are interpolated and not relaxed. It is the charge that this route carries, and one that moves other atoms, or turns whole molecules, can give another size or the opposite sign.", "The reference was relaxed with its symmetry held, and is given with its own axes, origin and order of sites.", "The shifts of the crystal's sites run from the reference to the crystal, and are measured from the mean of the F atoms.", "The reference is the top of the path. Another route could be easier.", "The search went on to far references, which take a large shear, or a shift of over 1.2 Å for some atom or 0.56 Å as a root mean square.", "References were sought only in the cell of the crystal's magnetic order. An antipolar order that needs a larger cell wasn't tried, and could lie far lower, even below the crystal.", "The remaining notes are on the crystal's structure and ground state.", "Without a U, the gap in r²SCAN+rVV10 of a compound with moments on an open d shell can be several times too narrow.", "r²SCAN+rVV10 can choose the wrong magnetic order, or give one to a crystal that really has none."], "values": {"spontaneous_polarisation_μC_per_cm2": 0.4, "switching_barrier_upper_bound_meV_per_atom": 36.3, "polar_well_depth_upper_bound_meV_per_atom": 36.3, "ideal_switching_field_upper_bound_MV_per_cm": null, "its_components_along_the_axes_μC_per_cm2": {"b": 0.4}, "quanta_between_branches_μC_per_cm2": {"b": 46.5}, "shifts_along_the_polarisation_Å": {"Ag": 0.01, "O": -0.39, "F1": 0.35, "F2": -0.35}, "reference_band_gap_eV": 0.35, "reference_energy_above_the_crystal_meV_per_atom": 36.3, "reference_structure": {"space_group": "C2/m", "cell": {"a": 12.215, "b": 3.711, "c": 5.76, "beta": 92.9}, "sites": [["Ag", "4i", 0.2504, 0, 0.2472], ["O", "4i", 0.4997, 0, 0.6043], ["F", "4i", 0.1747, 0, 0.558], ["F", "4i", 0.3304, 0, 0.9419]]}}, "structure": {"cell": {"a": 11.912, "b": 3.811, "c": 5.795, "beta": 93.15}, "sites": [["Ag", "4c", 0.2489, 0, 0.2465], ["O", "4c", 0.0012, 0.3937, 0.3962], ["F", "4c", 0.1693, 0.5892, 0.0597], ["F", "4c", 0.1748, 0.9049, 0.5604]], "relaxed_in": "r²SCAN+rVV10", "starting_structure": "a calculated one from the Alexandria database"}, "ground_state": {"method": "r²SCAN+rVV10", "program": "dft", "energy_above_hull_meV_per_atom": 79, "magnetic_order": "antiferromagnetic"}, "notes_on_the_results": {"notes": ["No switching field is given, since the polarisation is under 1 μC/cm².", "The path has a gap at every point that was calculated.", "A far one, in space group C2/m, lies 131 meV per atom above the crystal. It gives no polarisation, since it came out with no gap, or one under 0.15 eV, which in a magnet may be a failing of the calculation.", "The remaining notes are on the crystal's structure and ground state.", "The crystal's relaxation began in space group P1 with 8 atoms in the primitive cell, and ended within 0.03 Å of the higher symmetry of space group C2."]}, "run_times": {"this_property": ["r²SCAN+rVV10 relaxation, 5 runs (16 atoms, spin-polarised): from 19 s (160 k-points, 2 steps) to 37 s (144 k-points, 6 steps) on 16 vCPUs (AMD EPYC), summing to 2.3 min.", "r²SCAN+rVV10 single point with band energies, 2 runs (16 atoms, 160 k-points, spin-polarised): 14 s (bands at 5 k-points) and 26 s (bands at 168 k-points) on 16 vCPUs (AMD EPYC).", "r²SCAN+rVV10 single point with Berry-phase polarisation, 7 runs (16 atoms, 7×7×7 k-mesh, spin-polarised): 15 to 42 s each on 16 vCPUs (AMD EPYC), summing to 3.4 min.", "Together these used 1.7 vCPU-hours."]}}